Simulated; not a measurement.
{"material": "amorphous Tb₀.₆In₀.₄O₁.₅ on monolayer WSe₂", "family": "amorphous insulators on monolayer channels", "design": {"channel": "WSe2", "host": "Tb", "guest": "In", "share": 0.4, "nitrogen": 0}, "what": "band alignment of amorphous Tb₀.₆In₀.₄O₁.₅ and monolayer WSe₂, as the mean of 16 stacks", "method": "A stack is periodic, with one perfect trigonal prismatic sheet of 12 formula units between the two faces of a film of the insulator. The film was melted and quenched alone by the learned potential PET-MAD, with every mass set to 25 u, and four hydrogens on each face, which extra anions balance (two H₂O in an oxide). Restraints kept it within 21 Å, the anions apart, and each hydrogen on an anion near its face. That potential, with D3's dispersion, laid the sheet on the film and set the stack's height. Then r²SCAN+rVV10 relaxed its atoms for up to about eight steps at Γ, and r²SCAN at one other k-point lined up the sheet and the film's middle by the potentials at their atoms. The insulator's edges are medians over 6 cells of the glass alone, which PET-MAD quenched and r²SCAN relaxed. They are from PBE0 with 1/ε∞ of exact exchange, in one snapshot of PET-MAD's zero-point and 300 K vibrations. The sheet is cut from the 2H crystal, as r²SCAN+rVV10 relaxes that. Its edges are the free sheet's in HSE06, each moved as spin–orbit coupling moves r²SCAN's. The code is our DFT code, but for the crystal, the spin–orbit shifts and the glass's ε∞, which are VASP's. The optical permittivity is from r²SCAN in VASP.", "check_against_measurements": {"summary": "This method failed its check, against 20 barriers for holes by photoemission on MoS₂ and WS₂ of one or more layers. A change of insulator was 1.31 eV off (root mean square), where 0.5 was allowed and predicting no change gives 1.28. The values were 1.0 eV off, and the worst, one each of TiO₂ and ZnO, 2.5 eV. Three changes of channel on silica were 0.95 eV off, against 0.57. Six conduction edges by internal photoemission were from 0.4 eV too low to 1.4 eV too high. These figures are from before hydrogen was tethered to the anions in the melt. The channel's gap, which the barrier for electrons subtracts, is unchecked, as are the density, the permittivity and the bonds.", "properties": {}}, "known_limit": "Where our DFT code holds a lanthanide's 4f shell in the core, it uses pslibrary's PAW files with an added f projector. That projector was set by agreement with VASP, so a repeat in VASP isn't wholly independent.", "caveats": ["The barriers rest on the dipoles of the film's faces, which the potential and the assumed amount of hydrogen set, and the standard errors leave that out. The potential feels no long-range field, and nothing keeps a film unpolarised. So a stack's barriers are for the film's middle, between faces whose own can differ by 2 eV. An insulator that is grown on a sheet may meet it quite differently, and its screening of the sheet's gap isn't included.", "A stack has a gap if r²SCAN gives it over 0.3 eV at its one k-point. The others are averaged in, and the mean is unsound if they are the majority.", "The learned potential treated Tb as Y. DFT has Tb with its 4f shell in the core, so the edges leave out any 4f levels.", "By our own rule, a cell is partly crystallised if its cations' strongest Bragg peak is over half a perfect crystal's. Glassy ones have 0.15 to 0.4 of it, and some lie between.", "The hybrid's gaps of these glasses can miss those of real films by about 2 eV either way. Silica's is 9.9 eV against a measured 8.9 (Afanas'ev and Stesmans, 2000).", "The quick quench leaves defects in some films, such as molecules of water, or silicon with under four anions."], "percent_of_stacks_with_a_gap": 93.75, "channel_gap_ev": 1.763, "values": {"electron_barrier_ev": 1.053, "hole_barrier_ev": 1.439, "insulator_gap_ev": 4.255, "density_g_cm3": 7.404, "optical_permittivity": 3.97}, "standard_errors_of_sampling": {"electron_barrier_ev": 0.116, "hole_barrier_ev": 0.113, "insulator_gap_ev": 0.085, "density_g_cm3": 0.055, "optical_permittivity": 0.022}, "standard_deviation_between_stacks_ev": 0.42, "with_the_glass_edges_from": {"r2scan": {"electron_barrier_ev": 0.525, "hole_barrier_ev": 0.464}, "hse06": {"electron_barrier_ev": 0.823, "hole_barrier_ev": 1.135}, "dielectric_dependent_pbe0_at_rest": {"electron_barrier_ev": 1.163, "hole_barrier_ev": 1.529}}, "partly_crystallised_but_counted_with_the_rest": {"stacks": "1 of 16", "cells_of_the_glass": "1 of 6"}, "estimate_for_four_sheets": {"how": "No such stack was calculated. Four free sheets' edges are placed by the potentials at their outermost sheet's atoms, in the monolayer's line-up. They are from a 6×6 k-mesh, which can widen the gap by about 0.1 eV.", "electron_barrier_ev": 1.169, "hole_barrier_ev": 1.496, "channel_gap_ev": 1.59}, "definitions": "The barrier for holes is the channel's valence edge less the insulator's, and that for electrons is the insulator's conduction edge less the channel's. By our own rule, the glass's valence edge passes over one filled level for every 20 anions, which in oxides usually puts it 0.2 to 0.7 eV under the highest, and with nitrogen can put it further. Its conduction edge passes over up to as many empty levels that are spread over fewer than ten atoms.", "run_times": ["r²SCAN and HSE06 on the channel in our DFT code, 2 runs (3 to 12 atoms): 24 to 45 s each on 16 vCPUs (AMD EPYC, Intel Xeon).", "melt, quench and vibrations of the glass with PET-MAD, 6 runs (100 atoms): 1,605 to 2,419 s each on 4 vCPUs (AMD EPYC).", "r²SCAN relaxation of the glass in our DFT code, 6 runs (100 atoms): 94 to 527 s each on 16 vCPUs (AMD EPYC).", "levels of the glass in our DFT code, once with HSE06 and twice with dielectric-dependent PBE0, 6 runs (100 atoms): 306 to 399 s each on 16 vCPUs (AMD EPYC, Intel Xeon).", "melt and quench of the film with PET-MAD, 16 runs (137 atoms): 2,059 to 2,475 s each on 4 vCPUs (AMD EPYC).", "relaxation of the sheet on the film with PET-MAD and D3, 16 runs (173 atoms): 570 to 3,611 s each on 4 vCPUs (AMD EPYC).", "r²SCAN+rVV10 relaxation of the stack in our DFT code, 16 runs (173 atoms): 100 to 329 s each on 16 vCPUs (AMD EPYC, Intel Xeon)."]}